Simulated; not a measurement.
{"formula": "MnRhP2", "space_group": "Pmc2_1", "property": "band gap", "method": {"name": "HSE06, without phonons or spin–orbit coupling", "program": "dft", "known_error": "In our tests HSE06 closed several narrow gaps, of up to 0.3 eV, and an optical one of 0.75 eV. A zero can also be false where the real crystal has a lower symmetry."}, "notes": ["The run keeps the crystal's symmetry, so it could miss a gap that needs orbitals or charges to order.", "The remaining notes are on the crystal's structure and ground state.", "r²SCAN can give a metal moments that are too large, or that the real one lacks, and can choose the wrong order."], "structure": {"cell": {"a": 3.372, "b": 5.919, "c": 5.367}, "sites": [["Mn", "2a", 0, 0.0405, 0], ["Rh", "2b", 0.5, 0.4409, 0.0017], ["P", "2a", 0, 0.3235, 0.3095], ["P", "2b", 0.5, 0.1646, 0.6992]], "relaxed_in": "r²SCAN", "starting_structure": "a guess, made by putting other elements into another crystal's structure, and relaxing or resizing it with learned potentials"}, "values": {"band_gap_eV": 0.0}, "ground_state": {"method": "r²SCAN", "program": "dft", "energy_above_hull_meV_per_atom": 72, "band_gap_eV": 0.0, "magnetic_order": "antiferromagnetic"}, "run_times": {"this_property": ["HSE06 single point with band energies (16 atoms, 80 k-points, bands at 12 k-points, spin-polarised): 95 s on 16 vCPUs (AMD EPYC).", "HSE06 single point (16 atoms, 80 k-points, spin-polarised): 45 s on 16 vCPUs (AMD EPYC).", "Together these used 37 vCPU-minutes."]}}